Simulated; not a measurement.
{"fragment": "AlI3", "formula": "AlI3", "covered_by": "Rh*, 16 in the cell, or 15.8 a nm²", "face": "RhAl(110)", "about": "Part of a network of reactions for the thermal atomic layer deposition of RhAl on itself. The slab was cut from the crystal at rev-vdW-DF2's lattice (a = 2.990 Å), and is 6.4 Å thick, with its lowest 50% of atoms held and Al and Rh outermost. In rev-vdW-DF2 it had the lowest surface energy of 8 endings of 5 low-index faces that aren't polar, each in its smallest cell, at chemical potentials midway between those of the film's equilibria with its two neighbouring solids. In rev-vdW-DF2's tests of this slab with Cl, CO and an adatom, a finer k-mesh than the energies' moved an energy of adsorption by up to 0.04 eV (2.3%), a wider cell (where the site was the same) by 0.009 eV (0.5%), and more held layers by 0.06 eV (3.7%), where the percentages are of those energies' mean size.", "method": "Plane-wave PAW DFT in our DFT code. rev-vdW-DF2 made the structures and vibrations, from starts that learned potentials proposed, and r²SCAN+rVV10, optB88-vdW and RPBE are single points on those structures. optB88-vdW is close kin to rev-vdW-DF2, so their agreement shows little. RPBE has no dispersion, so it binds large fragments too weakly, to the slab and to each other. A star marks what is adsorbed. Energies are electronic, with no zero-point energy unless they say so. PET-MAD ran with D3 dispersion. The slab is Al32Rh32, with its lowest 32 atoms held, in a cell of 1.01 nm² by 25 Å, with a dipole correction. Its k-mesh is 2×2 shifted for structures and 3×3 for energies, which are extrapolated from a Gaussian smearing of 0.2 eV. Each energy had a search for lower electronic states. rev-vdW-DF2's also tested for a magnet, and the other methods have spin only where it found one. In a bond or a structure the slab's atoms are marked (s) and the layer's (l), and z is from the slab's highest atom under the layer alone. Atoms count as bonded within 1.22 times the sum of their covalent radii plus 0.1 Å, and hollows of different stacking aren't told apart. Wavenumbers are with the slab held still, so by the reduced mass the stretch of a bond to one of its atoms is too low, by up to about half where that atom is much the lighter. The layer is held still too, so the stretch of a heavy atom's bond to one of its light atoms can be several times too low. The layer serves as the surface. Its atoms stay near their places in the lowest arrangement found in which all touch the slab, and none of the slab's moves by over about 1.8 Å. Each energy is taken against that layer alone. Whatever the equation names is added to the whole layer. Whether such a layer would form, or last at a process's temperature, isn't tested here.", "the_layer_alone_in_rev-vdW-DF2": {"copies_by_their_bonds": {"Rh to 1 Al and 2 Rh": 6, "Rh to 2 Al and 1 Rh": 6, "Rh to 2 Al and 2 Rh": 4}, "contacts_of_bonding_length_between_copies": {"Rh–Rh": 44}}, "known_errors": ["Against 9 binding energies of H, O and small molecules on Ru, Rh and Ir, derived from measurements, the mean absolute error was 0.33 eV (29% of the mean size) in rev-vdW-DF2, 0.49 (43%) in r²SCAN+rVV10, 0.33 (29%) in optB88-vdW and 0.29 (25%) in RPBE. In rev-vdW-DF2, all of them were too strong. RPBE's error is mostly that of NH₃ and two alkanes, which it binds too weakly or not at all. In rev-vdW-DF2, 7 differences between them of over 0.2 eV (0.61 on average) were 25% off, and 100% had the right sign. So rev-vdW-DF2 missed our pass mark (0.2 eV and 25%, with differences under 50% off and 85% right in sign). Trends between faces are barely tested. No measured case had a halogen, a precursor or a large ligand, or was on Mo or a compound.", "In all 26 whole reactions that were checked against tabulated enthalpies (of metal halides, carbonyls and RuO₄), all four methods put the way from the gaseous precursor to the film too far uphill, by a mean 1.6 to 1.9 eV a molecule (47% to 57% of the mean size). Their spread doesn't show this error, and how it's shared among the steps is unknown.", "That check is of clean faces. Among spectators only two values were checked, water's binding among O on Ru and CO's barrier to burning among O on Rh (with 0.44 of a layer, against the measured 0.5), and the mean absolute error was 0.18 eV (20% of the mean size) in rev-vdW-DF2, 0.33 (37%) in r²SCAN+rVV10, 0.18 (21%) in optB88-vdW and 0.27 (30%) in RPBE. These are too few for a pass.", "A lower arrangement may exist. A fragment that is no step's reactant has seldom had such a start.", "Of 161 random states and tops on covered faces, a search twice as long from another seed found one lower by over 0.1 eV for 29 (18%), by 1.12 eV at most, and only a higher one for 25. It found one for 1 of the 2 that had none.", "In 14 random cases with no spin in the narrower cells, VASP's r²SCAN+rVV10 gave the saddles' heights over their two ends within 0.008 eV of this program's on average (1.0% of their mean size), and 0.04 eV at worst."], "search": "The learned potential PET-MAD relaxed 112 starts, and then 64 changes to the lowest. The starts brought the free molecule down onto the layer, and as that could bond its centre to the surface, 48 more were docked. Another learned potential relaxed the lowest again, with more starts. DFT relaxed 6 of the proposed structures.", "reaction": "AlI3(g) → AlI3*", "its_energy_eV": {"covered": {"rev-vdW-DF2": -5.03, "r²SCAN+rVV10": -5.59, "optB88-vdW": -4.79, "RPBE": -3.16, "range": "2.43 eV, 52% of their mean size (0.80 eV without RPBE)", "signs": "agree"}}, "in_rev-vdW-DF2": {"bonded": "Al to 4 Rh; I to 3 Rh; I to 4 Rh", "bonds_to_the_slab_Å": {"Al1–Rh(l)": [2.4, 2.45, 2.48, 2.97], "I3–Rh(l)": [2.62, 2.63, 2.67], "I4–Rh(l)": [2.61, 2.67, 2.73, 2.83]}, "own_bonds_Å": {"Al1–I2": 2.51, "Al1–I4": 3.13}, "bader_charge_e": 1.16, "bader_charges_e": {"Al1": 1.87, "I2": -0.69, "I3": 0.0, "I4": -0.02}, "work_function_eV": {"the_layer_alone": 5.35, "with_it": 5.03}, "wavenumbers_cm-1": "25 30 73 79 81 86 95 129 136 191 224 421", "structure_Å": "Al1 0.00 0.00 3.84; I2 0.23 0.22 6.33; I3 0.84 -3.28 4.14; I4 -3.09 -0.47 4.01; Rh(l) 1.12 1.18 2.08; Rh(l) -1.54 1.14 2.28; Rh(l) -1.68 -1.54 1.93; Rh(l) 0.95 -1.53 2.18; Rh(l) 2.15 -3.97 1.92; Rh(l) -0.55 -4.03 2.04; Rh(l) -4.21 1.10 2.16; Rh(l) -4.34 -1.63 2.04"}, "notes": ["So that value says nothing of the layer's effect, and isn't given."], "doubts": ["Some of these results are doubtful; see the notes after them."], "notes_on_the_results": {"doubts": ["AlI3* moves an atom of the slab or the layer by 0.82 Å, so it doesn't simply lie on the face as that was cut.", "AlI3* is 0.18 eV higher in rev-vdW-DF2 in the lowest pose found with no bond past the usual limit.", "In rev-vdW-DF2 1 of 6 starts of AlI3* didn't stay as they were. The lowest of those became AlI* + 2 I*, 0.23 eV above the given state, which may be short-lived.", "On PET-MAD 109 of 112 starts of AlI3* broke up, so it may split as it lands. Its state is only the lowest that stayed whole.", "In AlI3* one Al–I bond is 3.13 Å, against another's 2.51, so that ligand has nearly left."]}, "run_times": ["a search for a fragment's layers with the learned potential PET-MAD (88 atoms): 1,387 s on 16 vCPUs (AMD EPYC).", "anneals by molecular dynamics, and relaxations with a learned potential, and not DFT (80 atoms): 131 s on one shared H100.", "relaxations with a learned potential, and not DFT, 2 runs (80 to 84 atoms): 2 to 20 s each on one shared H100.", "rev-vdW-DF2 relaxation of a slab in our DFT code, 11 runs (80 to 84 atoms): 45 to 275 s each on 16 vCPUs (AMD EPYC, Intel Xeon).", "rev-vdW-DF2 single point on a slab in our DFT code, with a search for lower electronic states, 4 runs (80 to 84 atoms): 24 to 343 s each on 16 vCPUs (AMD EPYC, Intel Xeon).", "a search for a fragment's poses with the learned potential PET-MAD (84 atoms): 1,316 s on 16 vCPUs (Intel Xeon).", "r²SCAN+rVV10 single point on a slab in our DFT code, with a search for lower electronic states, 2 runs (80 to 84 atoms): 124 to 299 s each on 16 vCPUs (Intel Xeon).", "optB88-vdW single point on a slab in our DFT code, with a search for lower electronic states, 2 runs (80 to 84 atoms): 36 to 48 s each on 16 vCPUs (AMD EPYC, Intel Xeon).", "RPBE single point on a slab in our DFT code, with a search for lower electronic states, 2 runs (80 to 84 atoms): 41 to 63 s each on 16 vCPUs (AMD EPYC).", "rev-vdW-DF2 force constants of an adsorbate by finite differences in our DFT code (84 atoms): 376 s on 16 vCPUs (AMD EPYC)."]}